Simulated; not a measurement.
{"formula": "Sr3Pd4Ga4", "space_group": "I-43m", "property": "plasma frequency and Fermi velocity", "method": {"name": "r²SCAN", "program": "The DFT code and BoltzTraP2 26.3.1", "known_error": "In our tests on 28 metals, its plasma frequencies missed the measured ones by 13% in the median and were mostly too high, most of all in the magnets Fe and FeSn, at 1.7 and 2.6 times the measured."}, "notes": ["BoltzTraP2 interpolated the bands from 220 irreducible k-points. The sums over the Fermi surface are at 300 K, without spin–orbit coupling. The plasma frequency is Drude's, unscreened. All electrons are taken to have one mean free path λ, which isn't calculated. Correlations that make electrons heavier are left out."], "structure": {"cell": {"a": 7.861}, "sites": [["Sr", "6b", 0, 0.5, 0.5], ["Pd", "8c", 0.1332, 0.1332, 0.1332], ["Ga", "8c", 0.3128, 0.3128, 0.3128]], "relaxed_in": "r²SCAN", "starting_structure": "a calculated one from the Alexandria database"}, "values": {"plasma_frequency_eV": 2.75, "rms_fermi_velocity_1e5_m_per_s": 5.09, "resistivity_times_mean_free_path_1e-16_ohm_m2": 34.5}, "ground_state": {"method": "r²SCAN", "program": "dft", "energy_above_hull_meV_per_atom": 15, "magnetic_order": "none"}, "notes_on_the_results": {"notes": ["On their own k-mesh, these sums have 0.25 states per eV and atom at the Fermi level."]}, "run_times": {"this_property": ["r²SCAN single point with band energies, 2 runs (11 atoms, 6×6×6 k-mesh): 18 s (bands at 20 k-points) and 26 s (bands at 47 k-points) on 4 vCPUs (AMD EPYC).", "r²SCAN single point with band energies, 5 runs (11 atoms, 6×6×6 k-mesh): from 17 s (bands at 104 k-points) to 46 s (bands at 320 k-points) on 16 vCPUs (AMD EPYC), summing to 2.9 min.", "BoltzTraP2, band interpolation and Boltzmann transport, 4 runs (11 atoms, 8 bands): from 4 s (20 irreducible k-points) to 6 s (220 irreducible k-points) on 4 vCPUs (AMD EPYC), summing to 19 s.", "Together these used 50 vCPU-minutes."]}}